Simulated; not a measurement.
{"formula": "TaNi2Cu", "space_group": "I4/mmm", "property": "orbital make-up of the electronic states", "method": {"name": "r²SCAN, with Löwdin's projections of the states", "program": "our DFT code", "known_error": "In our tests on 61 crystals, our DFT code and VASP agreed within 0.05 eV on a centre and 1 point on a share nine times in ten, but another choice of orbitals often changes a share by 10 to 60% of itself, and typically moves a centre by 0.1 eV, or by 0.3 for an early metal's d and 0.7 for a metal's p."}, "notes": ["Our DFT code projects the states on free atoms' orbitals, made orthogonal by Löwdin's method, and our own script averages over energy, so counts and shares are approximate.", "A shell's centre is the mean energy of the middle 80% of its filled states, over all its element's atoms, and its marks are the means around their 10% and 90% points. Its count includes its share of the bonds, so a formally empty shell has one too.", "Energies are from the Fermi level, and states are counted down to −12 eV, or −17 for Ta 5d. A shell may have gaps between its marks, so its centre is a mean and needn't be a level. Weight in a distant band can pull a mark far out, and the centre too.", "Densities of states are of both spins, and are converged to about 5%, except beside narrow peaks and in dips. Those at the Fermi level are averaged over about 0.1 eV, so beside a steep edge they take in its tail.", "The rest of the states lies in shells that aren't named, such as most elements' outer s, or in no orbital, as between the atoms. Most metals' empty p shells aren't projected on, so their neighbours' counts and shares take in part of that weight.", "These states are calculated without spin–orbit coupling, which would split Ta 5d."], "values": {"filled_shells": {"Ta 5d": {"electrons_per_atom": 4.2, "centre_eV": -3.55, "lower_mark_eV": -5.8, "upper_mark_eV": -0.9}, "Ni 3d": {"electrons_per_atom": 8.8, "centre_eV": -2.73, "lower_mark_eV": -4.5, "upper_mark_eV": -1.6}, "Cu 3d": {"electrons_per_atom": 9.6, "centre_eV": -3.9, "lower_mark_eV": -5.1, "upper_mark_eV": -2.3}}, "states_at_the_fermi_level_per_eV_per_atom": 0.58, "mean_states_per_eV_per_atom_in_ranges_from_the_fermi_level": {"−1.5 to 0 eV": 0.41, "−0.3 to 0 eV": 0.27, "0 to 0.3 eV": 1.29, "0 to 1.5 eV": 0.69}, "shares_at_the_fermi_level_percent": {"Ni 3d": 43, "Ta 5d": 39, "Cu 3d": 3, "the rest": 16}, "states_at_the_fermi_level_per_eV_per_atom_of_its_element": {"Ta 5d": 0.89, "Ni 3d": 0.49, "Cu 3d": 0.071}}, "structure": {"cell": {"a": 3.715, "c": 7.158}, "sites": [["Ta", "2a", 0, 0, 0], ["Ni", "4d", 0, 0.5, 0.25], ["Cu", "2b", 0, 0, 0.5]], "relaxed_in": "r²SCAN", "starting_structure": "a calculated one from the Alexandria database"}, "ground_state": {"method": "r²SCAN", "program": "our DFT code", "energy_above_hull_meV_per_atom": 55, "magnetic_order": "none"}, "notes_on_the_results": {"notes": ["Within 1.5 eV of the Fermi level the density of states, per eV and atom and averaged over about 0.1 eV, is highest (1.43) at +0.15 eV. It stays above half of that from +0.03 to +0.38 eV. Within 1.5 eV of the Fermi level it is lowest (0.24) at −0.15 eV."]}, "run_times": {"this_property": ["Our DFT code, r²SCAN single point with density of states (4 atoms, 11×11×11 k-mesh, 20×20×20 k-mesh for the density of states): 34 s on 4 vCPUs (Intel Xeon)."]}}